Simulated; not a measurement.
{"formula": "ScAl7N8", "space_group": "Cm", "property": "a dopant's or impurity's charge states, levels and formation energy", "of": {"defect": "Ba on Al's site", "site": ["Al", "2a", 0.0914, 0, 0.6677]}, "series": ["Guests on Al's site in ScAl7N8 (Cm)", "Ba on Al's site in different crystals"], "results": {"r²SCAN": {"method": {"name": "r²SCAN supercell at one k-point, searched from several starting structures in PBEsol, corrected for its size, and set against HSE06's band edges, with the energies of the states that are stable or nearly so from a larger supercell of 128 atoms", "program": "VASP 6.6.1 for the supercells and the alignment of the band edges, and our DFT code for the host's permittivities, gap in HSE06 and competing phases, with our own scripts for the search, the relaxations and the size correction", "known_error": "As it's run here, 23 levels of single acceptors were 0.20 eV from measured ones on average, or 48% of their mean depth, and mostly too deep. It gave no value for 1 more, which may be the harder ones. The tests of the method as it's run here weren't blind: the calculation, and our rules for which values count, were refined after results on those cases had been seen, though nothing was fitted to them. With earlier builds and no larger supercell, a blind test missed our pass mark on 15 acceptors, whose depths were 0.20 eV from measured ones on average (75% of the mean depth), and mostly too large. Localised holes have come out as much as 0.8 eV too deep, which for Zn in Ga₂O₃ was 108% of the measured depth. Formation energies were checked only for 8 interstitial 3d metals in Si, and were 0.43 eV (16%) from measured ones on average, and mostly too low.", "formation_energies": "They are VASP's, all lowered by 0.04 eV, which is our DFT code's difference from it on single points at a charge of −1, each with its own elements. That is because VASP's PAW files here are lighter."}, "values": {"host_band_gap_in_HSE06_eV": 5.35, "stable_charges": [0, -1], "further_charges_may_be_stable": true, "transition_levels": [{"charges": "0/-1", "rests_on": "the carrier's orbital in the distorted cell without it, which avoids self-interaction", "above_valence_band_eV": 1.66, "below_conduction_band_eV": 3.69, "kind": "hole localised at the defect"}], "formation_energy_with_fermi_level_at_valence_band_top_eV": {"0": 4.89, "-1": 6.54}, "formation_energy_with_fermi_level_in_mid_gap_eV": 3.87, "growth_for_these_energies": {"favours_the_defect": "most", "chemical_potentials_from_elements_at_0_K_eV": {"Ba": -0.48, "Al": -2.23}, "in_equilibrium_with": ["the phases into which the crystal would decompose, in its place", "N₂ gas at 1000 K and 1 bar", "solid Ba₃Al₂N₄ from the Materials Project", "solid AlN from the Materials Project"]}, "unpaired_electrons": {"0": 1, "-1": 0}, "capture_of_a_carrier": {"charge_before": 0, "captures": "electron", "zero_phonon_line_eV": 3.69, "relaxation_energy_eV": 0.72, "mean_phonon_energy_meV": 65, "huang_rhys_factor": 11.1, "classical_barrier_to_nonradiative_capture_eV": 3.07, "emission_peak_if_radiative_eV": 2.97, "emission_width_at_300_K_eV": 0.55}}, "bader_charges": {"method": "Bader's partition of r²SCAN's density in our DFT code, on VASP's structures and spins, in units of e. They are usually much smaller than formal charges.", "by_the_cell's_charge": {"−1": {"guest": 1.28, "atom_that_it_replaces": 2.49, "nearest_neighbours": [{"element": "N", "count": 4, "mean_charge": -2.35, "in_the_perfect_crystal": -2.46}]}}}, "second_code": {"method": "Our DFT code repeated the stable states in r²SCAN as single points on VASP's structures and spins, with its own PAW files and its own energies of the elements. It then searched each for a lower electronic state, with the spin free and the atoms held. The structures, the band edges, any change in a larger supercell and any hydrogen-like estimate are taken from the first calculation, so those aren't checked. For a localised carrier only the closed shell at its structure was repeated, since its energy is taken from that.", "levels_above_valence_band": {"(0/−1)": {"VASP_eV": 1.66, "dft_eV": 1.64, "difference_as_percent_of_the_gap": -0.4}}, "formation_energy_from_the_elements_in_mid_gap": {"VASP_eV": 5.66, "dft_eV": 5.62, "difference_as_percent": -0.8}, "search_by_charge": {"−1": "It found no state more than 0.05 eV lower."}}}, "HSE06": {"method": {"name": "HSE06 supercell at one k-point, with the atoms relaxed from where r²SCAN left them after a search in PBEsol, and corrected for its size, with r²SCAN's changes of energy in a larger supercell of 128 atoms", "program": "Our DFT code, after the semilocal runs in VASP 6.6.1, with our own scripts for the search, the relaxations and the size correction", "known_error": "As it's run here, 22 levels of single acceptors were 0.12 eV from measured ones on average, or 29% of their mean depth. It gave no value for 2 more, which may be the harder ones. The tests of the method as it's run here weren't blind: the calculation, and our rules for which values count, were refined after results on those cases had been seen, though nothing was fitted to them. It usually binds a localised hole less deeply than the study in r²SCAN does."}, "values": {"host_band_gap_eV": 5.35, "stable_charges": [3, 2, 1, 0, -1], "further_charges_may_be_stable": true, "transition_levels": [{"charges": "+3/+2", "above_valence_band_eV": 0.01, "below_conduction_band_eV": 5.33}, {"charges": "+2/+1", "above_valence_band_eV": 0.53, "below_conduction_band_eV": 4.82}, {"charges": "+1/0", "above_valence_band_eV": 0.86, "below_conduction_band_eV": 4.48}, {"charges": "0/-1", "above_valence_band_eV": 1.43, "below_conduction_band_eV": 3.92}], "capture_of_a_carrier": {"charge_before": 0, "captures": "electron", "zero_phonon_line_eV": 3.92, "relaxation_energy_eV": 0.83, "mean_phonon_energy_meV": 67, "huang_rhys_factor": 12.4, "classical_barrier_to_nonradiative_capture_eV": 2.86, "emission_peak_if_radiative_eV": 3.09, "emission_width_at_300_K_eV": 0.6}}}, "DD-RSH-CAM": {"method": {"name": "DD-RSH-CAM supercell at one k-point, with the atoms relaxed from where r²SCAN left them after a search in PBEsol, and corrected for its size, with r²SCAN's changes of energy in a larger supercell of 128 atoms", "program": "Our DFT code, after the semilocal runs in VASP 6.6.1, with our own scripts for the search, the relaxations and the size correction", "known_error": "As it's run here, 20 levels of single acceptors were 0.53 eV from measured ones on average, or 122% of their mean depth, and mostly too deep. We count that as a miss. It gave no value for 4 more, which may be the harder ones. The tests of the method as it's run here weren't blind: the calculation, and our rules for which values count, were refined after results on those cases had been seen, though nothing was fitted to them. Localised holes have come out over 1 eV too deep, which for Li in MgO is over 150% of the measured depth."}, "values": {"host_band_gap_eV": 6.0, "stable_charges": [3, 2, 1, 0, -1], "further_charges_may_be_stable": true, "transition_levels": [{"charges": "+3/+2", "above_valence_band_eV": 0.62, "below_conduction_band_eV": 5.39}, {"charges": "+2/+1", "above_valence_band_eV": 1.15, "below_conduction_band_eV": 4.85}, {"charges": "+1/0", "above_valence_band_eV": 1.46, "below_conduction_band_eV": 4.54}, {"charges": "0/-1", "above_valence_band_eV": 2.05, "below_conduction_band_eV": 3.95}], "capture_of_a_carrier": {"charge_before": 0, "captures": "electron", "zero_phonon_line_eV": 3.95, "relaxation_energy_eV": 0.84, "mean_phonon_energy_meV": 66, "huang_rhys_factor": 12.7, "classical_barrier_to_nonradiative_capture_eV": 2.89, "emission_peak_if_radiative_eV": 3.11, "emission_width_at_300_K_eV": 0.6}}}}, "agreement": "The functionals r²SCAN, HSE06 and DD-RSH-CAM agree that this defect can turn negative (an acceptor level), but not on whether it can also turn positive (a donor level): in r²SCAN it is stable at a charge of 0 and −1; in HSE06 and DD-RSH-CAM at +3, +2, +1, 0 and −1. A level counts here however deep it is, and needn't dope the crystal. In r²SCAN a state at a disputed charge isn't counted, so that difference may not be real. Further charges may be stable in each. Of the levels that can be compared, (+3/+2) differs most: HSE06 and DD-RSH-CAM put it 0% and 10% of the way up their gaps, and differ by 10% of the gap. These results aren't independent: the hybrids start from r²SCAN's structures and spins, or from each other's, and try no other charge, and r²SCAN takes HSE06's band edges.", "formation_energy_from_the_elements_in_mid_gap": {"about": "The guest comes from its element at 0 K, and any atom that it replaces returns to its own, so no compound limits their chemical potentials. The Fermi level is in the middle of HSE06's gap, and each method has its own lowest charge there. The elements have r²SCAN's structures and magnetic orders in each method, but for weak moments and moves worth under 0.05 eV, and any change that r²SCAN found in a larger supercell is added in each. Unless it's noted otherwise, the r²SCAN and rev-vdW-DF2 values are VASP's, shifted by our DFT code's difference from it on single points in r²SCAN. The HSE06 value comes from the same code and supercells as its levels, with no dispersion forces. The rev-vdW-DF2 value comes from single points in VASP on r²SCAN's structures and spins, at each charge within 0.5 eV of the lowest in r²SCAN. HSE06's and rev-vdW-DF2's formation energies haven't been checked against measurements.", "r²SCAN": {"program": "VASP, shifted towards our DFT code", "charge": -1, "energy_eV": 5.62}, "HSE06": {"program": "our DFT code", "charge": -1, "energy_eV": 5.56, "by_charge_with_fermi_level_at_valence_band_top_eV": {"+3": 5.4, "+2": 5.41, "+1": 5.94, "0": 6.8, "−1": 8.23}}, "rev-vdW-DF2": {"program": "VASP, shifted towards our DFT code", "charge": -1, "energy_eV": 5.36}, "agreement": {"on_the_sign": "they agree", "spread_eV": 0.26, "spread_as_percent_of_the_mean_size": 5}}, "explaining_quantities": {"about": "These are for the first supercell, and the charges that came out stable, except those whose energy is only an estimate. Each functional relaxes from the last one's structure, and stops once it's predicted to gain under 8 meV more (16 in r²SCAN, after its first step), so distances may be a few hundredths of an Å off its own minimum, or still the last one's. One k-point can split bonds that should be equal, by as much as 6% for a soft centre in a narrow gap, and so a splitting of that size doesn't show a real distortion. A guest's move off its site may be false too. Orbitals are Kohn–Sham ones at the supercell's one k-point, which misses the band edges, and count from that functional's own valence-band top with no correction for the cell's charge, so they aren't transition levels. The nearest atoms needn't all be bonded.", "host_band_edges_on_r²SCAN's_structure_with_the_mean_potentials_aligned": {"r²SCAN": {"valence_band_top_eV": 0.0, "conduction_band_bottom_eV": 4.67}, "HSE06": {"valence_band_top_eV": -0.62, "conduction_band_bottom_eV": 4.72}}, "host_static_permittivity_in_r²SCAN_principal_values": [8.4, 8.5, 10.1], "r²SCAN": {"moments_and_shares": "within VASP's atomic spheres", "nearest_atoms_of_the_replaced_atom_Å": {"N": [1.89, 1.92, 1.92, 1.92]}, "by_charge": {"0": {"nearest_atoms_Å": {"N": [2.38, 2.43, 2.43, 2.52]}, "guest_off_its_site_Å": 0.18, "largest_move_of_a_host_atom_Å": 0.65, "percent_of_the_trapped_carrier_on_the_guest": 12}, "-1": {"nearest_atoms_Å": {"N": [2.44, 2.45, 2.45, 2.53]}, "guest_off_its_site_Å": 0.1, "largest_move_of_a_host_atom_Å": 0.71, "the_cell's_moment_μB": 0, "highest_filled_orbital": {"eV": 0.67, "percent_on_the_guest": 10}, "lowest_empty_orbital": {"eV": 5.04, "percent_on_the_guest": 7}}}}, "HSE06": {"moments_and_shares": "Hirshfeld's and Voronoi's, in our DFT code", "nearest_atoms_of_the_replaced_atom_Å": {"N": [1.9, 1.92, 1.92, 1.92]}, "by_charge": {"+3": {"nearest_atoms_Å": {"N": [2.4, 2.41, 2.41, 2.43]}, "guest_off_its_site_Å": 0.03, "largest_move_of_a_host_atom_Å": 0.53, "the_cell's_moment_μB": 4, "moment_on_the_guest_μB": 0.38, "highest_filled_orbital": {"eV": -0.14, "percent_on_the_guest": 0}, "lowest_empty_orbital": {"eV": 1.57, "percent_on_the_guest": 6}}, "+2": {"nearest_atoms_Å": {"N": [2.39, 2.4, 2.4, 2.41]}, "guest_off_its_site_Å": 0.15, "largest_move_of_a_host_atom_Å": 0.54, "the_cell's_moment_μB": 1, "moment_on_the_guest_μB": 0.11, "highest_filled_orbital": {"eV": 0.24, "percent_on_the_guest": 8}, "lowest_empty_orbital": {"eV": 1.68, "percent_on_the_guest": 9}}, "+1": {"nearest_atoms_Å": {"N": [2.37, 2.4, 2.41, 2.41]}, "guest_off_its_site_Å": 0.19, "largest_move_of_a_host_atom_Å": 0.6, "the_cell's_moment_μB": 0, "highest_filled_orbital": {"eV": 0.41, "percent_on_the_guest": 8}, "lowest_empty_orbital": {"eV": 1.89, "percent_on_the_guest": 9}}, "0": {"nearest_atoms_Å": {"N": [2.41, 2.41, 2.42, 2.51]}, "guest_off_its_site_Å": 0.16, "largest_move_of_a_host_atom_Å": 0.65, "the_cell's_moment_μB": 1, "moment_on_the_guest_μB": 0.1, "highest_filled_orbital": {"eV": 0.49, "percent_on_the_guest": 9}, "lowest_empty_orbital": {"eV": 2.18, "percent_on_the_guest": 10}}, "-1": {"nearest_atoms_Å": {"N": [2.43, 2.43, 2.43, 2.51]}, "guest_off_its_site_Å": 0.11, "largest_move_of_a_host_atom_Å": 0.7, "the_cell's_moment_μB": 0, "highest_filled_orbital": {"eV": 0.62, "percent_on_the_guest": 9}, "lowest_empty_orbital": {"eV": 5.85, "percent_on_the_guest": 8}}}}, "DD-RSH-CAM": {"moments_and_shares": "Hirshfeld's and Voronoi's, in our DFT code", "nearest_atoms_of_the_replaced_atom_Å": {"N": [1.9, 1.92, 1.92, 1.92]}, "by_charge": {"+3": {"nearest_atoms_Å": {"N": [2.4, 2.41, 2.41, 2.42]}, "guest_off_its_site_Å": 0.03, "largest_move_of_a_host_atom_Å": 0.53, "the_cell's_moment_μB": 4, "moment_on_the_guest_μB": 0.38, "highest_filled_orbital": {"eV": -0.21, "percent_on_the_guest": 0}, "lowest_empty_orbital": {"eV": 2.76, "percent_on_the_guest": 7}}, "+2": {"nearest_atoms_Å": {"N": [2.4, 2.4, 2.4, 2.41]}, "guest_off_its_site_Å": 0.15, "largest_move_of_a_host_atom_Å": 0.54, "the_cell's_moment_μB": 1, "moment_on_the_guest_μB": 0.11, "highest_filled_orbital": {"eV": 0.24, "percent_on_the_guest": 8}, "lowest_empty_orbital": {"eV": 2.88, "percent_on_the_guest": 9}}, "+1": {"nearest_atoms_Å": {"N": [2.38, 2.41, 2.41, 2.41]}, "guest_off_its_site_Å": 0.18, "largest_move_of_a_host_atom_Å": 0.6, "the_cell's_moment_μB": 0, "highest_filled_orbital": {"eV": 0.41, "percent_on_the_guest": 8}, "lowest_empty_orbital": {"eV": 3.12, "percent_on_the_guest": 10}}, "0": {"nearest_atoms_Å": {"N": [2.4, 2.43, 2.43, 2.52]}, "guest_off_its_site_Å": 0.16, "largest_move_of_a_host_atom_Å": 0.65, "the_cell's_moment_μB": 1, "moment_on_the_guest_μB": 0.1, "highest_filled_orbital": {"eV": 0.48, "percent_on_the_guest": 9}, "lowest_empty_orbital": {"eV": 3.34, "percent_on_the_guest": 11}}, "-1": {"nearest_atoms_Å": {"N": [2.43, 2.44, 2.44, 2.51]}, "guest_off_its_site_Å": 0.1, "largest_move_of_a_host_atom_Å": 0.7, "the_cell's_moment_μB": 0, "highest_filled_orbital": {"eV": 0.61, "percent_on_the_guest": 9}, "lowest_empty_orbital": {"eV": 6.73, "percent_on_the_guest": 7}}}}}, "structure": {"host": {"relaxed_in": "r²SCAN", "relaxed_by": "our DFT code", "cell": {"a": 10.037, "b": 6.322, "c": 7.426, "beta": 132.42}, "sites": [["Sc", "2a", 0, 0, 0], ["Al", "2a", 0.0914, 0, 0.6677], ["Al", "2a", 0.5068, 0, 0.0055], ["Al", "2a", 0.5827, 0, 0.6645], ["Al", "4b", 0.2545, 0.253, 0.5017], ["Al", "4b", 0.3413, 0.2476, 0.1728], ["N", "2a", 0.2063, 0, 1.0004], ["N", "2a", 0.2828, 0, 0.6684], ["N", "2a", 0.7005, 0, 0.0034], ["N", "2a", 0.7621, 0, 0.6476], ["N", "4b", 0.0329, 0.2643, 0.1804], ["N", "4b", 0.4455, 0.2523, 0.5034]], "starting_structure": "an ordered model of a disordered alloy, made by putting other elements into a structure from the Materials Project or the Crystallography Open Database and relaxing it with the learned potential PET-OMat"}, "defect_in_r²SCAN": {"supercell_vectors_Å": [[-5.012, 6.322, 5.48], [5.012, 6.322, -5.48], [-5.026, 6.322, -5.484]], "the_16_nearest_atoms_from_the_guest_by_charge_Å": {"0": [["N", -0.82, 0.0, 2.24], ["N", -0.84, -1.88, -1.29], ["N", -0.84, 1.88, -1.29], ["N", 2.52, 0.0, -0.15], ["Al", 2.65, 0.0, 1.74], ["Al", -0.07, 1.64, 2.73], ["Al", -0.07, -1.64, 2.73], ["Al", -0.14, -3.21, -0.24], ["Al", -0.14, 3.21, -0.24], ["Al", 2.57, 1.64, -1.11], ["N", -3.23, 0.0, -0.34], ["Al", 2.57, -1.64, -1.11], ["Al", -2.66, -1.61, -1.15], ["Al", -2.66, 1.61, -1.15], ["Sc", -2.91, 0.0, 1.67], ["Al", -0.09, -1.66, -2.94]], "-1": [["N", -0.87, 0.0, 2.28], ["N", -0.94, -1.95, -1.14], ["N", -0.94, 1.95, -1.14], ["N", 2.53, 0.0, 0.04], ["Al", 2.54, 1.64, -0.93], ["Al", 2.53, -1.64, -0.93], ["Al", 2.58, 0.0, 1.93], ["Al", -0.2, 3.22, -0.05], ["Al", -0.2, -3.22, -0.05], ["Al", -0.15, 1.68, -2.77], ["Al", -0.15, -1.68, -2.77], ["Al", -0.16, -1.56, 2.88], ["Al", -0.16, 1.56, 2.88], ["N", -3.29, 0.0, -0.16], ["Al", -2.74, -1.62, -0.96], ["Al", -2.74, 1.62, -0.96]]}}}, "notes": {"on all the methods": ["Charges from +3 to −1 were calculated, in a supercell of 64 atoms whose images lie 9.8 Å apart. There, at one mean-value k-point, away from Γ, VASP relaxed 141 defect structures with PBEsol, and then, with r²SCAN, the best at each charge that the defect held. A relaxation stops, often at its first step in the second functional, once it is predicted to gain under 4 meV more in the first or 8 meV in the second (16 after its first step), and that gain is counted. One that runs out of steps may have up to 50 meV left. The size correction (after Kumagai and Oba) uses a static permittivity of 8.4 to 10.1 by axis. Of the structures in PBEsol, 36 began from random distortions on the reported site, at charges of +3, +2, +1, 0 and −1. Where PBEsol left other forms near the best there, the lowest few were relaxed in r²SCAN too. That stage found no clearly lower state that is counted. Since the first supercell's size can decide between close structures, one more of them, at a charge of +1, was relaxed in r²SCAN in a larger one too. No clearly lower state came of that. Each of three sites of Al had its own search through the charges. The numbers here are for the site Al1, on which the defect costs least in r²SCAN, to within 0.05 eV, at a charge of 0. Of the five sites that Al has, only three were calculated.", "The levels on the other sites are only for information, and are from r²SCAN's energies in the first supercell, counted from HSE06's valence-band top. On Al2 it costs 0.06 eV more in mid-gap, and has (+3/+2) at 0.09 eV; (+2/+1) at 0.68 eV; (+1/0) unsettled at 0.97 eV; (0/−1) at 1.75 eV. On Al4 it costs 0.85 eV more in mid-gap, and has (+3/+2) at 0.15 eV; (+2/+1) at 0.69 eV; (+1/0) unsettled at 0.94 eV; (0/−1) at 1.76 eV.", "Only the nearest neighbours are listed, so longer bonds may be left out.", "An element's sites are numbered in the order in which the structure lists them.", "Every value leaves out spin–orbit coupling, which in r²SCAN hardly changes the host's gap.", "The host was relaxed with its symmetry kept. On a coarser k-mesh that both codes took, VASP's gap with the supercell's PAW files differs from our DFT code's in HSE06 by −0.011 eV (−0.2%), and in DD-RSH-CAM by −0.051 eV (−0.8%). The conduction-band bottom is set by our DFT code's gap, so depths below it from VASP's cells would change by as much against VASP's own.", "DD-RSH-CAM's share of exact exchange comes from the electronic permittivity in r²SCAN, and wasn't made self-consistent. Fitted to the screening in the random-phase approximation on r²SCAN's bands, its inverse range is 1.42 Å⁻¹.", "The search can still miss a lower structure. In 91 settled defects of a random sample, twelve further random starting structures at each charge that they held lowered the least energy at some Fermi level by over 0.1 eV in 11, in r²SCAN's first supercell. The median of those falls was 0.4 eV (17% of the gap), and the largest 1.9 eV. Counting unstable charges too, 27 of 424 states fell by over 0.1 eV. This record's values include no such further random structures.", "To scale any error here, 0.1 eV is 1.9% of this crystal's gap in HSE06. The tests and other runs of ours that the methods' notes cite mostly used earlier builds of the programs."], "on r²SCAN": ["Aligned by the mean electrostatic potential, HSE06's valence-band top lies 0.62 eV below r²SCAN's, and its conduction-band bottom 0.05 eV above r²SCAN's, whose gap is 4.67 eV with the supercell's settings. Unless it is said below, a deep level stays put while those edges move, so its depth changes by that edge's shift.", "With r²SCAN, VASP also relaxed the states that are stable or nearly so in a larger supercell, of 128 atoms whose images lie 11.9 Å apart, and corrected them likewise. That changed their energies by +0.04 eV at +3, +0.05 eV at +2, +0.11 eV at +1, +0.20 eV at 0, +0.17 eV at 0 with the hole trapped and +0.13 eV at −1. The results include those changes, while the structures and the relaxation that follows a capture are the first cell's. Any other charge takes the change of the nearest one that was repeated without a trapped carrier. Counting from the valence-band top, the first cell alone gave (+3/+2) at 0.19 eV; (+2/0) unsettled at 0.79 eV; (0/−1) at 1.69 eV. A still larger cell might move the formation energy by up to as much again, either way.", "At the level (0/−1) the hole is localised on a single N (one with 2 Al, 1 Ba and 1 Sc neighbours). Its energy is taken from the orbital that it empties, in the distorted cell with that orbital filled, since r²SCAN would spread it out, and moves with the valence-band top from r²SCAN to HSE06. It isn't known whether the defect can turn positive, since no starting structure put a second hole into the first one's distortion.", "At a charge of −1, it has 4 N at 2.44 to 2.53 Å, where Al had 4 N at 1.91 Å, and one N atom has moved 0.7 Å away from the defect's site. At a charge of 0 the defect has the localised hole. 62% of its orbital is on one N, with 12% on one Ba nearby. The N's 2 bonds to Al, of 1.82 Å, lengthen by 0.06 Å, its bond to Sc, of 2.02 Å, lengthens by 0.14 Å, and its bond to Ba, of 2.44 Å, shortens by 0.06 Å.", "These energies put the crystal 84 meV per atom above its competing phases of other formulas, so it is taken as level with them, which narrows the chemical potentials' range or fixes them.", "At a charge of 0 the defect can capture an electron from the conduction-band bottom, which frees 3.69 eV. The atoms then move, by 2.5 amu^½ Å in mass-weighted distance, and give 0.72 eV to phonons, so the emission peaks at 2.97 eV. Of that relaxation, 0.24 eV is the correction for the cell's size, mostly for the ions' polarisation beyond it. The motion and its forces are only those within the cell. By the forces that set off that motion, the phonons' mean energy is 65 meV, and so the Huang–Rhys factor is 11. That makes the band 0.51 eV wide at half its height in the cold, and 0.55 eV at 300 K. The two states' parabolas cross 3.1 eV up, which is the classical barrier to capture without light. Any error in HSE06's gap passes into these energies. Stiff modes rule the phonons' mean energy, so the Huang–Rhys factor is a lower bound. In our tests of an earlier version of this method in GaN, emission peaks were 0.15 to 0.9 eV too low, or 4 to 26% of its gap.", "At a charge of +1, r²SCAN's own state would be stable. It is left out, since this method can't put a further hole's energy on the same footing as the trapped first one's, so the defect may well turn positive.", "These further numbers aren't settled. States at a charge of +3 and +2 aren't counted, since this method can't put a further, loosely held hole on the same footing as the trapped first one. If they are counted, then by r²SCAN's own states, at +3, +2, +1, 0 and −1, without the trapped one, (+3/+2) lies 0.20 eV above the valence-band top, and (+2/0) lies 0.92 eV above the valence-band top.", "By this method a hole also traps itself in the perfect crystal, by 0.40 eV, so no more than the rest of its depth binds it to the defect.", "N₂ is taken as no richer than at 1000 K and 1 bar, and all else is at 0 K. No growth is in equilibrium with so unstable a crystal. ", "The supercell's shape and volume were held, and the strain around this Ba reaches its images, so the formation energies may be too high or too low.", "HSE06 often makes so wide a gap too narrow, by a few tenths of an eV or, in the widest, by over 2 eV, so levels may lie further from one edge or both than is given, and one just inside the true gap may be missed. The edges' error also passes into the formation energies of charged states, and of those with a shallow or localised carrier.", "The chemical potentials rest on energies at 0 K in r²SCAN, by our DFT code, of the elements, the host and any competing phases, each relaxed within its symmetry and searched for lower magnetic states in small cells. Those phases were picked from lists of known and predicted crystals by earlier calculations and learned potentials' estimates, so one may have been missed. Unmeasured cells that seem to be only the host with a little of the guest weren't counted."], "on HSE06": ["Our DFT code then relaxed the perfect cell and six of the defect's structures in HSE06, on the same lattice. The perfect cell's atoms moved by up to 0.01 Å, which gained 0.01 eV, and the defect's structures were given the same moves beforehand. The valence-band top and the gap of 5.35 eV are HSE06's by our DFT code for the crystal's own cell, whose atoms were relaxed likewise, but on a k-mesh and with its symmetry kept. That hardly changed the gap.", "At each structure's end our DFT code searched for a lower electronic state, with the net spin free. The atoms were held in that search, so it can miss a state that is lower only once they have moved. At a charge of +1 the state that counts is that search's, with opposed moments and no net spin, and lies 0.70 eV below the state with no net spin from which the search began, which is part of its gain on relaxing.", "With r²SCAN, VASP also relaxed the states that are stable or nearly so in a larger supercell, of 128 atoms whose images lie 11.9 Å apart, and corrected them likewise. That changed their energies by +0.04 eV at +3, +0.05 eV at +2, +0.11 eV at +1, +0.17 eV at 0 and +0.13 eV at −1. HSE06 wasn't run in that cell, and its energies at those charges are given the same changes. Any other charge takes the change of the nearest one that was repeated without a trapped carrier. Where its own hole is spread and not trapped, that state takes the change of the one without it.", "As the Fermi level rises through the gap, the defect's charge goes from +3 to +2, then +1, then 0, then −1. (+3/+2) lies 0.01 eV above the valence-band top and 5.33 eV below the conduction-band bottom. (+2/+1) lies 0.53 eV above the valence-band top and 4.82 eV below the conduction-band bottom. (+1/0) lies 0.86 eV above the valence-band top and 4.48 eV below the conduction-band bottom. (0/−1) lies 1.43 eV above the valence-band top and 3.92 eV below the conduction-band bottom.", "Counting from the valence-band top, the study from r²SCAN's energies, in the same gap, has (0/−1) at 1.66 eV. That study's energy at a charge of 0 isn't plain r²SCAN's, whose self-interaction tends to spread a carrier. The trapped hole's energy is taken from its orbital, as calculated in the same structure without that carrier.", "At a charge of −1, it has 4 N at 2.43 to 2.51 Å, where Al had 4 N at 1.91 Å, and one N atom has moved 0.7 Å away from the defect's site. At a charge of 0, with one unpaired electron and 67% of the atoms' spin on one N, it has 4 N at 2.41 to 2.51 Å, where Al had 4 N at 1.91 Å. At a charge of +1, it has 4 N at 2.37 to 2.41 Å, where Al had 4 N at 1.91 Å. At a charge of +2, with one unpaired electron and 73% of the atoms' spin on three N, it has 4 N at 2.40 Å, where Al had 4 N at 1.91 Å. At a charge of +3, with four unpaired electrons and 75% of the atoms' spin on four N and one Ba, it has 4 N at 2.40 to 2.43 Å, where Al had 4 N at 1.91 Å.", "The defect's own relaxation in HSE06 gained 0.01 eV at +3, 0.02 eV at +2, 0.74 eV at +1, 0.01 eV at 0 and 0.01 eV at −1. With self-interaction taken out, the study in r²SCAN traps a hole 1.66 eV from the valence-band top, at a charge of 0. Methods can differ by half an eV or more on such a carrier, even on one structure.", "At a charge of 0 the defect can capture an electron from the conduction-band bottom, which frees 3.92 eV. The atoms then move, by 2.4 amu^½ Å in mass-weighted distance, and give 0.83 eV to phonons, so the emission peaks at 3.09 eV. Of that relaxation, 0.22 eV is the correction for the cell's size, mostly for the ions' polarisation beyond it. The motion and its forces are only those within the cell. By the forces that set off that motion, the phonons' mean energy is 67 meV, and so the Huang–Rhys factor is 12. That makes the band 0.56 eV wide at half its height in the cold, and 0.60 eV at 300 K. The two states' parabolas cross 2.9 eV up, which is the classical barrier to capture without light. Any error in HSE06's gap passes into these energies. Stiff modes rule the phonons' mean energy, so the Huang–Rhys factor is a lower bound. This hybrid's light, as it's calculated here, wasn't checked against measurement.", "That near the valence-band top, and at so high a charge, (+3/+2) may not lie in the gap at all, given the error of the correction for the cell's size.", "No starting structure put a second hole into the first one's distortion, so a state with two may lie lower than any here, which would deepen its level or add one.", "HSE06 often makes so wide a gap too narrow, by a few tenths of an eV or, in the widest, by over 2 eV, so levels may lie further from one edge or both than is given, and one just inside the true gap may be missed.", "The search can miss holes that are trapped on separate anions, and the hybrid was given a further start for them only where its notes say so, on one choice of atoms. So a state with several holes may lie lower than any here, by some tenths of an eV or more, which would move or add levels on the valence band's side.", "This Ba has no valence electron left to give once the defect's charge is −1, so at +1 the further holes are on the host's atoms."], "on DD-RSH-CAM": ["Our DFT code then relaxed the perfect cell and six of the defect's structures in DD-RSH-CAM, on the same lattice. The perfect cell's atoms moved by up to 0.01 Å, which gained 0.01 eV, and the defect's structures were given the same moves beforehand. The valence-band top and the gap of 6.00 eV are DD-RSH-CAM's by our DFT code for the crystal's own cell, whose atoms were relaxed likewise, but on a k-mesh and with its symmetry kept. That hardly changed the gap. DD-RSH-CAM's share of exact exchange falls from 100% at short range to 22% at long range, which is the inverse of the crystal's electronic permittivity, and is half way between at 0.3 Å.", "At each structure's end our DFT code searched for a lower electronic state, with the net spin free. The atoms were held in that search, so it can miss a state that is lower only once they have moved. At a charge of +1 the state that counts is that search's, with opposed moments and no net spin, and lies 1.20 eV below the state with no net spin from which the search began, which is part of its gain on relaxing.", "With r²SCAN, VASP also relaxed the states that are stable or nearly so in a larger supercell, of 128 atoms whose images lie 11.9 Å apart, and corrected them likewise. That changed their energies by +0.04 eV at +3, +0.05 eV at +2, +0.11 eV at +1, +0.17 eV at 0 and +0.13 eV at −1. DD-RSH-CAM wasn't run in that cell, and its energies at those charges are given the same changes. Any other charge takes the change of the nearest one that was repeated without a trapped carrier. Where its own hole is spread and not trapped, that state takes the change of the one without it.", "As the Fermi level rises through the gap, the defect's charge goes from +3 to +2, then +1, then 0, then −1. (+3/+2) lies 0.62 eV above the valence-band top and 5.39 eV below the conduction-band bottom. (+2/+1) lies 1.15 eV above the valence-band top and 4.85 eV below the conduction-band bottom. (+1/0) lies 1.46 eV above the valence-band top and 4.54 eV below the conduction-band bottom. (0/−1) lies 2.05 eV above the valence-band top and 3.95 eV below the conduction-band bottom.", "Counting from the valence-band top, the study from r²SCAN's energies, in HSE06's gap of 5.3 eV, has (0/−1) at 1.66 eV. That puts (0/−1) 3.69 eV below HSE06's conduction-band bottom. That study's energy at a charge of 0 isn't plain r²SCAN's, whose self-interaction tends to spread a carrier. The trapped hole's energy is taken from its orbital, as calculated in the same structure without that carrier.", "At a charge of −1, it has 4 N at 2.43 to 2.51 Å, where Al had 4 N at 1.91 Å. At a charge of 0, with one unpaired electron and 69% of the atoms' spin on one N, it has 4 N at 2.40 to 2.52 Å, where Al had 4 N at 1.91 Å. At a charge of +1, it has 4 N at 2.38 to 2.41 Å, where Al had 4 N at 1.91 Å. At a charge of +2, with one unpaired electron and 76% of the atoms' spin on three N, it has 4 N at 2.40 Å, where Al had 4 N at 1.91 Å. At a charge of +3, with four unpaired electrons and 79% of the atoms' spin on four N and one Ba, it has 4 N at 2.41 Å, where Al had 4 N at 1.91 Å.", "The defect's own relaxation in DD-RSH-CAM gained 0.03 eV at +3, 0.03 eV at +2, 1.26 eV at +1, 0.01 eV at 0 and 0.01 eV at −1. With self-interaction taken out, the study in r²SCAN traps a hole 1.66 eV from the valence-band top, at a charge of 0. Methods can differ by half an eV or more on such a carrier, even on one structure.", "At a charge of 0 the defect can capture an electron from the conduction-band bottom, which frees 3.95 eV. The atoms then move, by 2.5 amu^½ Å in mass-weighted distance, and give 0.84 eV to phonons, so the emission peaks at 3.11 eV. Of that relaxation, 0.22 eV is the correction for the cell's size, mostly for the ions' polarisation beyond it. The motion and its forces are only those within the cell. By the forces that set off that motion, the phonons' mean energy is 66 meV, and so the Huang–Rhys factor is 13. That makes the band 0.55 eV wide at half its height in the cold, and 0.60 eV at 300 K. The two states' parabolas cross 2.9 eV up, which is the classical barrier to capture without light. Any error in DD-RSH-CAM's gap passes into these energies. Stiff modes rule the phonons' mean energy, so the Huang–Rhys factor is a lower bound. This hybrid's light, as it's calculated here, wasn't checked against measurement.", "No starting structure put a second hole into the first one's distortion, so a state with two may lie lower than any here, which would deepen its level or add one.", "The search can miss holes that are trapped on separate anions, and the hybrid was given a further start for them only where its notes say so, on one choice of atoms. So a state with several holes may lie lower than any here, by some tenths of an eV or more, which would move or add levels on the valence band's side.", "This Ba has no valence electron left to give once the defect's charge is −1, so at +1 the further holes are on the host's atoms."]}, "run_times": ["HSE06 single point, with a search for lower states, in our DFT code, 2 runs (64 atoms): 93 to 113 s each on 8 vCPUs (AMD EPYC, Intel Xeon).", "HSE06 relaxation, with a search for lower states, in our DFT code, 7 runs (64 atoms): 65 to 984 s each on 8 vCPUs (AMD EPYC, Intel Xeon).", "HSE06 band edges of the host in our DFT code (16 atoms): 15 s on 16 vCPUs (AMD EPYC).", "HSE06 relaxation of the host's own cell in our DFT code (16 atoms): 73 s on 8 vCPUs (Intel Xeon).", "HSE06 band edges of the host in our DFT code (16 atoms): 43 s on 8 vCPUs (AMD EPYC).", "DD-RSH-CAM single point, with a search for lower states, in our DFT code, 2 runs (64 atoms): 85 to 198 s each on 8 vCPUs (AMD EPYC).", "DD-RSH-CAM relaxation, with a search for lower states, in our DFT code, 7 runs (64 atoms): 95 to 1,004 s each on 8 vCPUs (AMD EPYC, Intel Xeon).", "DD-RSH-CAM band edges of the host in our DFT code (16 atoms): 23 s on 16 vCPUs (AMD EPYC).", "DD-RSH-CAM relaxation of the host's own cell in our DFT code (16 atoms): 127 s on 8 vCPUs (Intel Xeon).", "DD-RSH-CAM band edges of the host in our DFT code (16 atoms): 192 s on 8 vCPUs (Intel Xeon).", "HSE06 single point of a reference in our DFT code, 2 runs (1 atoms): 12 to 30 s each on 8 vCPUs (AMD EPYC).", "r²SCAN single point, with a search for lower states, in our DFT code, 3 runs (64 atoms): 20 to 98 s each on 8 vCPUs (AMD EPYC, Intel Xeon).", "r²SCAN single point of a reference in our DFT code, 2 runs (1 atoms): 3 to 4 s each on 8 vCPUs (AMD EPYC)."]}